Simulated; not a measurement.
{"material": "amorphous SiO₂/largely crystalline HfO₂ with an oxide layer of 75% Sr and 25% Pr", "family": "dipole layers between amorphous silica and largely crystalline hafnia", "design": {"dopant": "Sr", "codopant": "Pr", "share": 25}, "added_cations_1e14_per_cm2": {"Pr": 1.81, "Sr": 5.44}, "method": "Learned potentials made this structure. NEP89 quenched the two films, and PET-MAD relaxed them, and then, with every mass set to 25 u, melted the middle of the stack at 5000 K, held it at 3200 K for 4.5 ps, cooled it to 1400 K in 9 ps and then to 100 K, and relaxed it. r²SCAN in our DFT code at 500 eV (PAW, Γ point, dipole correction) then relaxed it for up to 12 steps, towards 0.12 eV/Å. Atoms tagged 0 stayed where the potentials put them, and those tagged 2 moved as one body. The undoped stacks' and crystalline oxides' values were calculated beforehand in our DFT code, with the same PAW files. A threshold shift is the vacuum step of a blank, which is the same stack with a layer of HfO₂, less this stack's. The learned potential is poor for open 4f shells, so it melted La in place of Pr, and only the DFT relaxation tells the two apart. There Pr is trivalent, with its 4f electrons held in the core, so their levels are left out of the gap.", "check_against_measurements": {"summary": "This method missed its check against measured shifts twice. At first, against the stack with no layer, only three of La, Al, Y, Mg and Sc had the right sign, where four were asked. The blank was brought in after that, and Ti, Ta, Sr and three lanthanides were tried, the last with Y standing in for them in the melt. Differences between layers were then 0.32 V off (root mean square), where 0.25 was allowed and predicting no change gives 0.44. Against the blank, ten of the 11 shifts were too negative, and two of the three measured as positive weren't reproduced. The most negative shift was about twice the largest reported for it, and for the four new elements with negative measured shifts, differences were no better than predicting none. So the check supports a large change's direction, and not its size. Most measured doses are unknown, and two values are inferred from abstracts. The other elements, and the gap, thickness and energy, are unchecked.", "properties": {"threshold shift": {"bar": "missed, with differences between layers 0.32 V off, where 0.25 was allowed and predicting no change gives 0.44, and two of three measured positive shifts not reproduced", "least_change_taken_as_resolved": "0.75 V"}}}, "limits": "There is no silicon channel, gate metal or fixed charge, and the layer was put at the interface by hand. The potentials have no explicit long-range electrostatics. PET-MAD's energies favour large dipoles more than r²SCAN's do, so it probably exaggerates differences between layers. The slab's free faces can set its gap. The melt's height is fixed by an assumed volume for each oxide, which the added thickness mostly repeats.", "caution": "Some of these results are doubtful; see the notes after them.", "zero_of_the_shifts": "The blank only adds HfO₂ to HfO₂, which should shift nothing, yet its vacuum step lies 0.26 ± 0.05 V from that of the stack with no layer, for an unknown cause. So the zero of these shifts is unsure by about that much, and those from the blank were mostly more negative than the measured ones.", "cells": 127, "threshold_shift_V": {"mean": -0.888, "standard_error": 0.077}, "added_thickness_angstrom": {"mean": 2.559, "standard_error": 0.022}, "slab_gap_r2SCAN_plus_HSE06_opening_eV": {"mean": 4.859, "standard_error": 0.041}, "energy_per_cation_from_crystalline_oxide_eV": {"mean": -0.961, "standard_error": 0.031}, "single_cells_shifts_V": [-0.6, -0.24, -1.24, -1.6, -0.85, 0.76, -0.59, -1.38, -1.08, -1.85, -1.71, 0.01, -1.06, -1.26, -1.23, 0.1, -1.22, -1.16, 0.15, 0.52, -3.73, -1.22, -1.35, -1.54, 0.15, -0.21, -0.31, -0.73, -1.71, -0.4, -0.32, -2.0, -1.28, -0.3, -0.95, -2.01, 0.04, -0.81, 0.48, -1.09, -1.95, -1.26, -1.63, -2.45, -0.83, -1.39, -0.17, 1.72, 0.84, -1.9, 0.02, -1.07, -1.82, -1.17, -0.75, -0.82, -1.65, -0.22, -0.1, -2.53, 0.73, -0.74, -0.68, -0.12, -0.89, -1.63, -0.0, -1.39, -1.67, -1.25, -0.84, -0.24, -0.01, -0.69, 0.13, -1.62, -1.3, -1.34, -1.2, -2.25, -1.99, -1.21, -0.92, -2.44, -0.88, -1.53, -2.97, -0.95, -0.02, -1.7, -0.43, -0.73, 0.53, -0.89, -0.42, 0.07, -1.01, -0.24, -1.92, -0.67, -1.06, -0.35, 0.32, 0.77, 0.01, -1.45, -1.63, -0.62, -1.7, -1.02, -1.28, 0.03, -0.83, -0.01, -0.49, -1.97, -0.61, -1.09, -0.51, -1.1, -0.19, -0.6, -2.18, 0.33, -1.47, -2.48, -0.28], "report": "Means over 127 cells, each ± its standard error. Learned potentials melted, quenched and relaxed them, and r²SCAN relaxed their middles further.\nLeft out: 1 because an atom of the melt reached an outer face.\nThreshold shift from the blank: −0.89 ± 0.08 V. Single cells scatter by 0.86 V, with quartiles of −1.42, −0.89 and −0.24 V.\nThat is a dipole of −0.32 ± 0.03 D for each added cation, counted positive where the hafnia's side is positive.\nFrom the stack with no layer, the shift would be −0.62 ± 0.08 V. The check against measurements didn't settle which zero is better.\nFormal ionic charges on the same atoms, with no electronic screening, would give −0.51 ± 0.29 V from the blank.\nIn 4 of the cells, HSE06 at fixed atoms moves the shift by +0.01 ± 0.02 V. That isn't included.\nNo measured shift was compared for Pr.\nMeasured with Sr alone, in other stacks: the most negative of five caps of unknown dose (Kirsch et al., Applied Physics Letters, 2008), whose shifts were 0.25 to 0.6 V in size (Sivasubramani et al., VLSI Symposium 2007).\nPr: effective coordination number 5.3, with Pr–O bonds of 2.41 Å. Of its oxygens, 47% also bind Si and 57% Hf. Its depths have a standard deviation of 1.9 Å.\nSr: effective coordination number 5.2, with Sr–O bonds of 2.53 Å. Of its oxygens, 58% also bind Si and 51% Hf. Its depths have a standard deviation of 2.1 Å.\nAgainst the stack with no layer, Si–O–Si bridges change by −2.1 ± 0.2 a cell, and oxygens on just one Si by +4.3 ± 0.3. Against the blank, whose HfO₂ itself opens about two bridges, they change by −0.1 ± 0.2 and +0.2 ± 0.4.\nThickness added to the stack with no layer: +2.56 ± 0.02 Å. The melt was held 2.66 Å taller, by an assumed 36.6 Å³ for each added cation with its oxygen, so this thickness mostly repeats an input.\nGap of the whole slab: 4.86 ± 0.04 eV, against 5.09 in the blank. It is r²SCAN's mean of 3.83 eV, plus the 1.03 eV that HSE06 adds in 4 of the cells.\nIn r²SCAN the highest filled state lies 94% on O, with 21% in the two unmelted outer layers. In r²SCAN the lowest empty state lies 54% on O, 28% on Hf, 9% on Si, 6% on Sr, with 52% in the two unmelted outer layers. A state's shares are as our DFT code divides it among the atoms, and another division would give other shares.\nEnergy to take in a cation from Pr₂O₃ (space group 206, relaxed in r²SCAN in VASP) and SrO (space group 225, relaxed in r²SCAN in VASP): −0.96 ± 0.03 eV. It includes what the fast quench leaves in the glass.\nThe learned potential is poor for open 4f shells, so it melted La in place of Pr, and only the DFT relaxation tells the two apart. There Pr is trivalent, with its 4f electrons held in the core, so their levels are left out of the gap.\nr²SCAN's root mean square force on the melted atoms was 0.24 eV/Å before it relaxed them. The largest force left in a cell has a median of 0.11 eV/Å, and is at most 1.85.", "notes_on_the_results": {"known_limit": "Where our DFT code holds a lanthanide's 4f shell in the core, it uses pslibrary's PAW files with an added f projector. That projector was set by agreement with VASP, so a repeat in VASP isn't wholly independent. "}, "run_times": ["melt and quench of 2 cells with the learned potential PET-MAD, 64 runs (161 atoms): 2,069 to 5,123 s each on 4 vCPUs (AMD EPYC, Intel Xeon).", "r²SCAN relaxation in our DFT code, 127 runs (161 atoms): 134 to 1,292 s each on 16 vCPUs (AMD EPYC, Intel Xeon).", "HSE06 single point in our DFT code, 4 runs (161 atoms): 418 to 782 s each on 16 vCPUs (AMD EPYC, Intel Xeon)."]}